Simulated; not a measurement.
{"formula": "YCo3B2", "space_group": "P6/mmm", "property": "sound speeds, the Debye temperature, and rough estimates of the thermal conductivity", "method": {"name": "Christoffel's equation for sound, starting from the crystal as relaxed in PBE+D3", "program": "dft", "run_in": "PBE+D3", "by_quantity": ["Debye temperature, longitudinal speed of sound, transverse speed of sound: PBE+D3, from the elastic constants"], "in_general": "The elastic constants, from strained cells in the ground state's own method, give the speeds and the Debye temperature. Cahill's model gives the conductivity of a glass, and Slack's formula a rough one for the crystal, with no scattering calculated and the anharmonicity guessed from Poisson's ratio. In our test on 51 measured crystals, with r²SCAN's elastic constants, Slack's was typically off by a factor of 2.6, either way. The ground state's own program gives the stresses. Our own scripts fit the elastic constants to them, and apply the published formulas."}, "values": {"longitudinal_sound_speed_of_a_polycrystal_in_km/s": 7.3, "shear_sound_speed_of_a_polycrystal_in_km/s": 4.23, "Debye_mean_of_the_sound_speeds_in_km/s": 4.68, "highest_sound_speed_in_any_direction_in_km/s": 7.48, "lowest_sound_speed_in_any_direction_in_km/s": 3.71, "acoustic_impedance_of_a_polycrystal_in_MRayl": 54.8, "Debye_temperature_from_the_elastic_constants_in_K": 635, "least_lattice_thermal_conductivity_at_300_K_by_Cahill's_model_in_W/(m_K)": 1.41, "lattice_thermal_conductivity_at_300_K_by_Slack's_formula_in_W/(m_K)": null}, "structure": {"cell": {"a": 4.963, "c": 2.977}, "sites": [["Y", "1a", 0, 0, 0], ["Co", "3g", 0.5, 0, 0.5], ["B", "2c", "1/3", "2/3", 0]], "relaxed_in": "PBE+D3", "starting_structure": "a measured one from the Crystallography Open Database"}, "notes_on_the_results": {"notes": ["Sound, from the elastic constants by the DFT code's PBE+D3: in a polycrystal 7.30 km/s lengthwise and 4.23 in shear, from a bulk modulus of 221 GPa, a shear modulus of 134 GPa and a density of 7.51 g/cm³. Its acoustic impedance is 54.8 MRayl.", "The three waves' speeds in km/s are 7.41, 4.56 and 4.37 along a; 6.61, 4.37 and 4.37 along c. Over all directions they range from 3.71 to 7.48.", "Debye temperature: 635 K, from a mean speed of 4.68 km/s, which is over the single crystal's directions and weights the slowest waves most.", "Cahill's model gives 1.41 W/(m K) at 300 K for the conductivity that its lattice would have as a glass, which is roughly the least that it could have.", "In PBE+D3 it is a metal, whose electrons carry and scatter heat, so Slack's estimate is left out."]}, "run_times": {"this_calculation": ["PBE+D3 relaxation in a fixed cell for the elastic constants, 4 runs (6 atoms, 4,508 k-points): from 2 s (1 step) to 22 s (3 steps) on 16 vCPUs (AMD EPYC), summing to 48 s."]}}